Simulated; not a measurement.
{"series": "Metals through monolayer 1H-MoTe₂ with two Te vacancies, one in each face and as close as they can be", "what_changes": "the metal", "about": "These values are gathered from the members' own records, and the series may have further members that aren't given here. A pair of members is compared in the methods that have both. The methods disagree on it if two put it in opposite orders, each by more than any stated margin, and it's otherwise too close to tell if one is within that margin. Signs are counted likewise. A percentage is null where the mean size is within the margin. Agreement between methods doesn't show that they're right.", "quantities": [{"quantity": "the barrier for one neutral atom to pass through, from where it lands on the upper face (0 where it falls into the opening; a low one can hide a deep trap, as it leaves out the energy to get away), in eV", "methods_and_checks": ["Plane-wave PAW DFT in our DFT code, on a neutral, free-standing sheet. r²SCAN+rVV10 (in TaS₂ and NbS₂, rev-vdW-DF2) relaxed the minima and paths, which the learned potential PET-MAD-S 1.6 proposed, and the other functionals are single points at its structures. The barriers are unchecked, as we found no measured one for a metal's passage through a known opening. Against related measurements, mostly on supported sheets or bulk crystals, r²SCAN+rVV10 missed two of our marks. Taking a top under the free atom's energy plus 0.3 eV as passable, it gave 4 of 5 reported outcomes (3 of them inferred with DFT's help), but not the only one that was blocked, Au at bilayer silica. For K on graphene it gave a binding 46% (0.46 eV) stronger, and a height just over 7% lower, than those on graphite, against marks of 25% and 7%. It met our marks on 6 bond lengths in graphene's holes (1.2% off on average; 4 are EXAFS fits of N-doped carbon powders) and on adatoms' sites and magnetism (5 of 6 right, but not Co's site). The search can miss a lower path or minimum. A second one, with other random starts and twice the effort, moved 5 of 58 random cases' barriers by over 0.1 eV: one down by 0.4 eV (53%), and four up by 8 to 14%. Another learned potential led DFT to a barrier over 0.1 eV lower in 2 of 27 (by 4 to 5%), and to such a deeper minimum in 1 of 28 (by 7% of its binding). Cells about twice as large moved 10 barriers by 0.05 eV on average (1.5% of their mean, but 45% of the smallest), and their binding energies by up to 7%, though the cases that depend most on the k-mesh weren't among them. In 4 cases VASP, on the same structures, differed by up to 0.02 eV in the barrier (at most 8%) and up to 0.13 eV in the binding energy (29% of that one)."], "members": [{"member": "Li", "r²SCAN+rVV10": 1.56, "HSE06+rVV10": 1.39, "rev-vdW-DF2": 1.63, "RPBE": 1.55}, {"member": "Na", "r²SCAN+rVV10": 1.73, "HSE06+rVV10": 1.29, "rev-vdW-DF2": 1.74, "RPBE": 1.84}, {"member": "Mg", "note": "In r²SCAN+rVV10 the cell's moment is 0 μB at the upper landing and 2 at the top, so the barrier assumes that the spin changes freely on the way. In r²SCAN+rVV10 the opening holds the atom 1.1 eV more tightly than the perfect sheet does, so getting away costs more than passing. The finer k-mesh moved r²SCAN+rVV10's barrier from 0.58 to 0.72 eV, so it probably depends on the cell's size too.", "r²SCAN+rVV10": 0.72, "HSE06+rVV10": 0.56, "rev-vdW-DF2": 0.94, "RPBE": 0.85}, {"member": "Al", "note": "From above the atom can stop at a height of 2.0 Å, but a way that never rises more than 0.1 eV above that leads on to a minimum that is 0.15 eV lower, in r²SCAN+rVV10 on the coarser k-mesh. So that minimum is taken as the landing. A trap lies on the path, out of which the atom has to climb about 1.0 eV in r²SCAN+rVV10, more than the barrier from above. In r²SCAN+rVV10 the opening holds the atom 2.1 eV more tightly than the perfect sheet does, so getting away costs more than passing. The finer k-mesh moved r²SCAN+rVV10's barrier from 0.29 to 0.35 eV, so it probably depends on the cell's size too.", "r²SCAN+rVV10": 0.35, "HSE06+rVV10": 0.26, "rev-vdW-DF2": 0.37, "RPBE": 0.36}, {"member": "K", "note": "The highest hop stays outside the sheet, on one face, so the crossing itself is easier than the barrier.", "r²SCAN+rVV10": 2.72, "HSE06+rVV10": 2.36, "rev-vdW-DF2": 2.85, "RPBE": 2.74}, {"member": "Ca", "note": "In r²SCAN+rVV10 the cell's moment is 0 μB at the upper landing and 2 at the top, so the barrier assumes that the spin changes freely on the way. In r²SCAN+rVV10 the opening holds the atom 2.0 eV more tightly than the perfect sheet does, so getting away costs more than passing.", "r²SCAN+rVV10": 1.03, "HSE06+rVV10": 0.79, "rev-vdW-DF2": 1.25, "RPBE": 1.19}, {"member": "Sc", "note": "A trap lies on the path, out of which the atom has to climb about 1.1 eV in r²SCAN+rVV10, more than the barrier from above. In r²SCAN+rVV10 the opening holds the atom 3.0 eV more tightly than the perfect sheet does, so getting away costs more than passing.", "r²SCAN+rVV10": 0.84, "HSE06+rVV10": 0.67, "rev-vdW-DF2": 0.89, "RPBE": 0.89}, {"member": "Ti", "note": "In r²SCAN+rVV10 the cell's moment is 0 μB at the upper landing and 2 at the top, so the barrier assumes that the spin changes freely on the way. In r²SCAN+rVV10 the opening holds the atom 2.9 eV more tightly than the perfect sheet does, so getting away costs more than passing.", "r²SCAN+rVV10": 0.94, "HSE06+rVV10": 0.94, "rev-vdW-DF2": 1.03, "RPBE": 1.04}, {"member": "V", "note": "In r²SCAN+rVV10 the opening holds the atom 2.1 eV more tightly than the perfect sheet does, so getting away costs more than passing.", "r²SCAN+rVV10": 0.78, "HSE06+rVV10": 0.6, "rev-vdW-DF2": 0.92, "RPBE": 0.87}, {"member": "Cr", "note": "In r²SCAN+rVV10 the cell's moment is 4 μB at the upper landing and 2 at the top, so the barrier assumes that the spin changes freely on the way. In r²SCAN+rVV10 the opening holds the atom 1.4 eV more tightly than the perfect sheet does, so getting away costs more than passing.", "r²SCAN+rVV10": 0.85, "HSE06+rVV10": 1.12, "rev-vdW-DF2": 0.62, "RPBE": 0.74}, {"member": "Mn", "note": "From above the atom can stop at a height of 1.9 Å, but a way that never rises more than 0.1 eV above that leads on to a minimum that is 0.27 eV lower, in r²SCAN+rVV10 on the coarser k-mesh. So that minimum is taken as the landing. In r²SCAN+rVV10 the cell's moment is 3 μB at the upper landing and 1 at the top, so the barrier assumes that the spin changes freely on the way. In r²SCAN+rVV10 the opening holds the atom 2.1 eV more tightly than the perfect sheet does, so getting away costs more than passing.", "r²SCAN+rVV10": 1.01, "HSE06+rVV10": 1.02, "rev-vdW-DF2": 0.87, "RPBE": 0.98}, {"member": "Fe", "note": "In r²SCAN+rVV10 the opening holds the atom 2.2 eV more tightly than the perfect sheet does, so getting away costs more than passing.", "r²SCAN+rVV10": 0.8, "HSE06+rVV10": 0.86, "rev-vdW-DF2": 0.7, "RPBE": 0.74}, {"member": "Co", "note": "In r²SCAN+rVV10 the cell's moment is 3 μB at the upper landing and 1 at the top, so the barrier assumes that the spin changes freely on the way. In r²SCAN+rVV10 the opening holds the atom 1.5 eV more tightly than the perfect sheet does, so getting away costs more than passing.", "r²SCAN+rVV10": 0.47, "HSE06+rVV10": 0.89, "rev-vdW-DF2": 0.1, "RPBE": 0.24}, {"member": "Ni", "r²SCAN+rVV10": 0.61, "HSE06+rVV10": 0.47, "rev-vdW-DF2": 0.78, "RPBE": 0.78}, {"member": "Cu", "note": "In r²SCAN+rVV10 the opening holds the atom 1.4 eV more tightly than the perfect sheet does, so getting away costs more than passing.", "r²SCAN+rVV10": 0.77, "HSE06+rVV10": 0.86, "rev-vdW-DF2": 0.89, "RPBE": 0.96}, {"member": "Zn", "note": "A trap lies on the path, out of which the atom has to climb about 0.8 eV in r²SCAN+rVV10, more than the barrier from above. In r²SCAN+rVV10 the cell's moment is 0 μB at the upper landing and 2 at the top, so the barrier assumes that the spin changes freely on the way. In r²SCAN+rVV10 the opening holds the atom 0.9 eV more tightly than the perfect sheet does, so getting away costs more than passing. The highest band stopped early, with forces of up to 0.08 eV/Å, though its top had settled. The finer k-mesh moved r²SCAN+rVV10's barrier from 0.40 to 0.52 eV, so it probably depends on the cell's size too.", "r²SCAN+rVV10": 0.52, "HSE06+rVV10": 0.4, "rev-vdW-DF2": 0.66, "RPBE": 0.66}, {"member": "Ga", "note": "A trap lies on the path, out of which the atom has to climb about 1.0 eV in r²SCAN+rVV10, more than the barrier from above. In r²SCAN+rVV10 the opening holds the atom 1.7 eV more tightly than the perfect sheet does, so getting away costs more than passing.", "r²SCAN+rVV10": 0.3, "HSE06+rVV10": 0.27, "rev-vdW-DF2": 0.53, "RPBE": 0.53}, {"member": "Sr", "note": "In r²SCAN+rVV10 the opening holds the atom 2.7 eV more tightly than the perfect sheet does, so getting away costs more than passing.", "r²SCAN+rVV10": 1.27, "HSE06+rVV10": 0.53, "rev-vdW-DF2": 1.87, "RPBE": 1.76}, {"member": "Y", "note": "A trap lies on the path, out of which the atom has to climb about 1.1 eV in r²SCAN+rVV10, more than the barrier from above. In r²SCAN+rVV10 the opening holds the atom 3.3 eV more tightly than the perfect sheet does, so getting away costs more than passing.", "r²SCAN+rVV10": 0.89, "HSE06+rVV10": 0.62, "rev-vdW-DF2": 0.93, "RPBE": 0.95}, {"member": "Zr", "note": "A trap lies on the path, out of which the atom has to climb about 1.2 eV in r²SCAN+rVV10, more than the barrier from above. In r²SCAN+rVV10 the opening holds the atom 4.0 eV more tightly than the perfect sheet does, so getting away costs more than passing.", "HSE06+rVV10": 0.83, "rev-vdW-DF2": 0.91, "RPBE": 0.91}, {"member": "Nb", "note": "In r²SCAN+rVV10 the opening holds the atom 3.6 eV more tightly than the perfect sheet does, so getting away costs more than passing.", "HSE06+rVV10": 0.94, "rev-vdW-DF2": 0.89}, {"member": "Mo", "note": "In r²SCAN+rVV10 the opening holds the atom 3.3 eV more tightly than the perfect sheet does, so getting away costs more than passing. The top is a crossing of two electronic states, and not a smooth saddle. Other functionals would put that crossing elsewhere, so their single points there are probably too low.", "r²SCAN+rVV10": 0.83, "HSE06+rVV10": 0.83, "rev-vdW-DF2": 0.81, "RPBE": 0.79}, {"member": "Ru", "note": "In r²SCAN+rVV10 the cell's moment is 0 μB at the upper landing and 2 at the top, so the barrier assumes that the spin changes freely on the way. In r²SCAN+rVV10 the opening holds the atom 2.7 eV more tightly than the perfect sheet does, so getting away costs more than passing.", "r²SCAN+rVV10": 0.44, "HSE06+rVV10": 0.38, "rev-vdW-DF2": 0.57, "RPBE": 0.53}, {"member": "Rh", "note": "A trap lies on the path, out of which the atom has to climb about 0.6 eV in r²SCAN+rVV10, more than the barrier from above. In r²SCAN+rVV10 the opening holds the atom 1.9 eV more tightly than the perfect sheet does, so getting away costs more than passing.", "r²SCAN+rVV10": 0.18, "HSE06+rVV10": 0.3, "rev-vdW-DF2": 0.19, "RPBE": 0.25}, {"member": "Pd", "note": "In r²SCAN+rVV10 the opening holds the atom 1.4 eV more tightly than the perfect sheet does, so getting away costs more than passing.", "r²SCAN+rVV10": 1.11, "HSE06+rVV10": 0.93, "rev-vdW-DF2": 1.28, "RPBE": 1.31}, {"member": "Cd", "note": "A trap lies on the path, out of which the atom has to climb about 1.0 eV in r²SCAN+rVV10, more than the barrier from above. The finer k-mesh moved r²SCAN+rVV10's barrier from 0.53 to 0.65 eV, so it probably depends on the cell's size too.", "r²SCAN+rVV10": 0.65, "HSE06+rVV10": 0.4, "rev-vdW-DF2": 0.8, "RPBE": 0.85}, {"member": "In", "note": "In r²SCAN+rVV10 the cell's moment is 1 μB at the upper landing and 3 at the top, so the barrier assumes that the spin changes freely on the way. In r²SCAN+rVV10 the opening holds the atom 1.3 eV more tightly than the perfect sheet does, so getting away costs more than passing. The top is a crossing of two electronic states, and not a smooth saddle. Other functionals would put that crossing elsewhere, so their single points there are probably too low.", "r²SCAN+rVV10": 1.07, "HSE06+rVV10": 0.47, "rev-vdW-DF2": 1.33, "RPBE": 1.38}, {"member": "Sn", "note": "In r²SCAN+rVV10 the opening holds the atom 1.9 eV more tightly than the perfect sheet does, so getting away costs more than passing.", "r²SCAN+rVV10": 0.52, "HSE06+rVV10": 0.41, "rev-vdW-DF2": 0.62, "RPBE": 0.62}, {"member": "Sb", "note": "A negative barrier means that those single points put the top's structure under the landing's, so that they show no barrier at that structure. In r²SCAN+rVV10 the opening holds the atom 2.8 eV more tightly than the perfect sheet does, so getting away costs more than passing.", "r²SCAN+rVV10": 0.24, "HSE06+rVV10": -0.03, "rev-vdW-DF2": 0.41, "RPBE": 0.43}, {"member": "Cs", "r²SCAN+rVV10": 2.12, "HSE06+rVV10": 1.14, "rev-vdW-DF2": 2.63, "RPBE": 2.56}, {"member": "Hf", "note": "A trap lies on the path, out of which the atom has to climb about 1.2 eV in r²SCAN+rVV10, more than the barrier from above. In r²SCAN+rVV10 the opening holds the atom 4.4 eV more tightly than the perfect sheet does, so getting away costs more than passing. The program couldn't confirm that the top is a first-order saddle.", "r²SCAN+rVV10": 0.81, "HSE06+rVV10": 0.77, "rev-vdW-DF2": 0.86, "RPBE": 0.84}, {"member": "Ta", "note": "In r²SCAN+rVV10 the opening holds the atom 4.5 eV more tightly than the perfect sheet does, so getting away costs more than passing.", "r²SCAN+rVV10": 0.95, "HSE06+rVV10": 0.99, "rev-vdW-DF2": 0.95, "RPBE": 0.95}, {"member": "W", "note": "In r²SCAN+rVV10 the opening holds the atom 4.4 eV more tightly than the perfect sheet does, so getting away costs more than passing. The top is a crossing of two electronic states, and not a smooth saddle. Other functionals would put that crossing elsewhere, so their single points there are probably too low.", "r²SCAN+rVV10": 0.95, "HSE06+rVV10": 1.01, "rev-vdW-DF2": 0.94}, {"member": "Re", "note": "In r²SCAN+rVV10 the opening holds the atom 4.3 eV more tightly than the perfect sheet does, so getting away costs more than passing. The highest band stopped early, with forces of up to 0.08 eV/Å, though its top had settled. The finer k-mesh moved r²SCAN+rVV10's barrier from 0.38 to 0.46 eV, so it probably depends on the cell's size too.", "r²SCAN+rVV10": 0.46, "HSE06+rVV10": 0.53, "rev-vdW-DF2": 0.4, "RPBE": 0.42}, {"member": "Ir", "note": "In r²SCAN+rVV10 the opening holds the atom 3.5 eV more tightly than the perfect sheet does, so getting away costs more than passing.", "r²SCAN+rVV10": 0.19, "HSE06+rVV10": 0.12, "rev-vdW-DF2": 0.18, "RPBE": 0.18}, {"member": "Pt", "note": "A trap lies on the path, out of which the atom has to climb about 1.1 eV in r²SCAN+rVV10, more than the barrier from above. In r²SCAN+rVV10 the opening holds the atom 2.5 eV more tightly than the perfect sheet does, so getting away costs more than passing.", "r²SCAN+rVV10": 0.43, "HSE06+rVV10": 0.33, "rev-vdW-DF2": 0.59, "RPBE": 0.62}, {"member": "Au", "note": "In r²SCAN+rVV10 the opening holds the atom 1.9 eV more tightly than the perfect sheet does, so getting away costs more than passing.", "r²SCAN+rVV10": 0.63, "HSE06+rVV10": 0.44, "rev-vdW-DF2": 0.76, "RPBE": 0.73}, {"member": "Pb", "note": "In r²SCAN+rVV10 the opening holds the atom 1.9 eV more tightly than the perfect sheet does, so getting away costs more than passing.", "r²SCAN+rVV10": 1.11, "HSE06+rVV10": 0.85, "rev-vdW-DF2": 1.23, "RPBE": 1.24}, {"member": "Bi", "note": "In r²SCAN+rVV10 the opening holds the atom 2.3 eV more tightly than the perfect sheet does, so getting away costs more than passing.", "r²SCAN+rVV10": 0.68, "HSE06+rVV10": 0.2, "rev-vdW-DF2": 0.78, "RPBE": 0.85}]}, {"quantity": "the atom's binding energy in the deepest minimum that was found at the opening with the sheet's atoms in their places, from the free atom (positive where it binds), in eV", "methods_and_checks": ["Plane-wave PAW DFT in our DFT code, on a neutral, free-standing sheet. r²SCAN+rVV10 (in TaS₂ and NbS₂, rev-vdW-DF2) relaxed the minima and paths, which the learned potential PET-MAD-S 1.6 proposed, and the other functionals are single points at its structures. The barriers are unchecked, as we found no measured one for a metal's passage through a known opening. Against related measurements, mostly on supported sheets or bulk crystals, r²SCAN+rVV10 missed two of our marks. Taking a top under the free atom's energy plus 0.3 eV as passable, it gave 4 of 5 reported outcomes (3 of them inferred with DFT's help), but not the only one that was blocked, Au at bilayer silica. For K on graphene it gave a binding 46% (0.46 eV) stronger, and a height just over 7% lower, than those on graphite, against marks of 25% and 7%. It met our marks on 6 bond lengths in graphene's holes (1.2% off on average; 4 are EXAFS fits of N-doped carbon powders) and on adatoms' sites and magnetism (5 of 6 right, but not Co's site). The search can miss a lower path or minimum. A second one, with other random starts and twice the effort, moved 5 of 58 random cases' barriers by over 0.1 eV: one down by 0.4 eV (53%), and four up by 8 to 14%. Another learned potential led DFT to a barrier over 0.1 eV lower in 2 of 27 (by 4 to 5%), and to such a deeper minimum in 1 of 28 (by 7% of its binding). Cells about twice as large moved 10 barriers by 0.05 eV on average (1.5% of their mean, but 45% of the smallest), and their binding energies by up to 7%, though the cases that depend most on the k-mesh weren't among them. In 4 cases VASP, on the same structures, differed by up to 0.02 eV in the barrier (at most 8%) and up to 0.13 eV in the binding energy (29% of that one)."], "members": [{"member": "Li", "r²SCAN+rVV10": 2.35, "HSE06+rVV10": 2.54, "rev-vdW-DF2": 2.16, "RPBE": 1.93}, {"member": "Na", "r²SCAN+rVV10": 2.09, "HSE06+rVV10": 2.24, "rev-vdW-DF2": 1.76, "RPBE": 1.53}, {"member": "Mg", "note": "In its deepest minimum the guest has taken the site of one Mo, which it has pushed 2.2 Å away. That minimum still counts, as that atom keeps at least half of its bonds. The finer k-mesh moved r²SCAN+rVV10's barrier from 0.58 to 0.72 eV, so it probably depends on the cell's size too.", "r²SCAN+rVV10": 1.5, "HSE06+rVV10": 2.23, "rev-vdW-DF2": 0.89, "RPBE": 0.57}, {"member": "Al", "note": "In its deepest minimum the guest has taken the site of one Mo, which it has pushed 2.0 Å away. That minimum still counts, as that atom keeps at least half of its bonds. The finer k-mesh moved r²SCAN+rVV10's barrier from 0.29 to 0.35 eV, so it probably depends on the cell's size too.", "r²SCAN+rVV10": 3.58, "HSE06+rVV10": 4.31, "rev-vdW-DF2": 3.14, "RPBE": 2.66}, {"member": "K", "r²SCAN+rVV10": 2.49, "HSE06+rVV10": 2.62, "rev-vdW-DF2": 2.12, "RPBE": 1.74}, {"member": "Ca", "r²SCAN+rVV10": 3.43, "HSE06+rVV10": 3.43, "rev-vdW-DF2": 2.97, "RPBE": 2.43}, {"member": "Sc", "note": "In its deepest minimum the guest has taken the site of one Mo, which it has pushed 2.2 Å away. That minimum still counts, as that atom keeps at least half of its bonds.", "r²SCAN+rVV10": 4.88, "HSE06+rVV10": 5.44, "rev-vdW-DF2": 4.52, "RPBE": 3.81}, {"member": "Ti", "r²SCAN+rVV10": 4.72, "HSE06+rVV10": 4.71, "rev-vdW-DF2": 5.17, "RPBE": 4.45}, {"member": "V", "r²SCAN+rVV10": 3.96, "HSE06+rVV10": 3.59, "rev-vdW-DF2": 4.53, "RPBE": 3.75}, {"member": "Cr", "r²SCAN+rVV10": 2.52, "HSE06+rVV10": 2.66, "rev-vdW-DF2": 2.52, "RPBE": 1.98}, {"member": "Mn", "r²SCAN+rVV10": 2.92, "HSE06+rVV10": 2.73, "rev-vdW-DF2": 2.91, "RPBE": 2.38}, {"member": "Fe", "r²SCAN+rVV10": 3.74, "HSE06+rVV10": 3.27, "rev-vdW-DF2": 3.74, "RPBE": 3.06}, {"member": "Co", "r²SCAN+rVV10": 3.57, "HSE06+rVV10": 3.2, "rev-vdW-DF2": 3.57, "RPBE": 2.83}, {"member": "Ni", "r²SCAN+rVV10": 3.82, "HSE06+rVV10": 3.08, "rev-vdW-DF2": 4.08, "RPBE": 3.32}, {"member": "Cu", "r²SCAN+rVV10": 3.14, "HSE06+rVV10": 2.99, "rev-vdW-DF2": 2.71, "RPBE": 2.13}, {"member": "Zn", "note": "In its deepest minimum the guest has taken the site of one Mo, which it has pushed 2.1 Å away. That minimum still counts, as that atom keeps at least half of its bonds. The highest band stopped early, with forces of up to 0.08 eV/Å, though its top had settled. The finer k-mesh moved r²SCAN+rVV10's barrier from 0.40 to 0.52 eV, so it probably depends on the cell's size too.", "r²SCAN+rVV10": 1.11, "HSE06+rVV10": 1.72, "rev-vdW-DF2": 0.51, "RPBE": -0.06}, {"member": "Ga", "note": "In its deepest minimum the guest has taken the site of one Mo, which it has pushed 2.0 Å away. That minimum still counts, as that atom keeps at least half of its bonds.", "r²SCAN+rVV10": 3.06, "HSE06+rVV10": 3.75, "rev-vdW-DF2": 2.62, "RPBE": 1.94}, {"member": "Sr", "note": "In its deepest minimum the guest has opened a bond of the sheet, and pushed one Mo 2.0 Å from its site. That minimum still counts, as each atom keeps at least half of its bonds.", "r²SCAN+rVV10": 4.14, "HSE06+rVV10": 5.43, "rev-vdW-DF2": 3.34, "RPBE": 2.6}, {"member": "Y", "note": "In its deepest minimum the guest has taken the site of one Mo, which it has pushed 2.3 Å away. That minimum still counts, as that atom keeps at least half of its bonds.", "r²SCAN+rVV10": 5.28, "HSE06+rVV10": 6.25, "rev-vdW-DF2": 4.8, "RPBE": 3.96}, {"member": "Zr", "note": "In its deepest minimum the guest has taken the site of one Mo, which it has pushed 2.2 Å away. That minimum still counts, as that atom keeps at least half of its bonds.", "r²SCAN+rVV10": 6.26, "HSE06+rVV10": 7.36, "rev-vdW-DF2": 6.31, "RPBE": 5.35}, {"member": "Nb", "r²SCAN+rVV10": 5.81, "HSE06+rVV10": 6.22, "rev-vdW-DF2": 6.28, "RPBE": 5.26}, {"member": "Mo", "note": "The top is a crossing of two electronic states, and not a smooth saddle. Other functionals would put that crossing elsewhere, so their single points there are probably too low.", "r²SCAN+rVV10": 4.34, "HSE06+rVV10": 4.53, "rev-vdW-DF2": 5.18, "RPBE": 4.01}, {"member": "Ru", "r²SCAN+rVV10": 5.41, "HSE06+rVV10": 5.09, "rev-vdW-DF2": 5.94, "RPBE": 4.72}, {"member": "Rh", "r²SCAN+rVV10": 4.94, "HSE06+rVV10": 4.65, "rev-vdW-DF2": 5.29, "RPBE": 4.1}, {"member": "Pd", "r²SCAN+rVV10": 4.27, "HSE06+rVV10": 3.87, "rev-vdW-DF2": 3.96, "RPBE": 3.08}, {"member": "Cd", "note": "In its deepest minimum the guest has taken the site of one Mo, which it has pushed 2.1 Å away. That minimum still counts, as that atom keeps at least half of its bonds. The finer k-mesh moved r²SCAN+rVV10's barrier from 0.53 to 0.65 eV, so it probably depends on the cell's size too.", "r²SCAN+rVV10": 0.83, "HSE06+rVV10": 1.56, "rev-vdW-DF2": 0.13, "RPBE": -0.61}, {"member": "In", "note": "In its deepest minimum the guest has taken the site of one Mo, which it has pushed 2.1 Å away. That minimum still counts, as that atom keeps at least half of its bonds. The top is a crossing of two electronic states, and not a smooth saddle. Other functionals would put that crossing elsewhere, so their single points there are probably too low.", "r²SCAN+rVV10": 2.56, "HSE06+rVV10": 3.53, "rev-vdW-DF2": 2.08, "RPBE": 1.23}, {"member": "Sn", "r²SCAN+rVV10": 3.15, "HSE06+rVV10": 3.52, "rev-vdW-DF2": 3.05, "RPBE": 2.27}, {"member": "Sb", "r²SCAN+rVV10": 3.18, "HSE06+rVV10": 3.65, "rev-vdW-DF2": 3.26, "RPBE": 2.35}, {"member": "Cs", "r²SCAN+rVV10": 2.75, "HSE06+rVV10": 2.91, "rev-vdW-DF2": 2.35, "RPBE": 1.83}, {"member": "Hf", "note": "In its deepest minimum the guest has taken the site of one Mo, which it has pushed 2.2 Å away. That minimum still counts, as that atom keeps at least half of its bonds. The program couldn't confirm that the top is a first-order saddle.", "r²SCAN+rVV10": 6.55, "HSE06+rVV10": 7.43, "rev-vdW-DF2": 6.02, "RPBE": 5.19}, {"member": "Ta", "r²SCAN+rVV10": 6.94, "HSE06+rVV10": 7.31, "rev-vdW-DF2": 6.89, "RPBE": 6.0}, {"member": "W", "note": "The top is a crossing of two electronic states, and not a smooth saddle. Other functionals would put that crossing elsewhere, so their single points there are probably too low.", "r²SCAN+rVV10": 6.06, "HSE06+rVV10": 6.35, "rev-vdW-DF2": 6.67, "RPBE": 5.46}, {"member": "Re", "note": "The highest band stopped early, with forces of up to 0.08 eV/Å, though its top had settled. The finer k-mesh moved r²SCAN+rVV10's barrier from 0.38 to 0.46 eV, so it probably depends on the cell's size too.", "r²SCAN+rVV10": 5.74, "HSE06+rVV10": 5.69, "rev-vdW-DF2": 5.87, "RPBE": 4.75}, {"member": "Ir", "r²SCAN+rVV10": 6.9, "HSE06+rVV10": 6.88, "rev-vdW-DF2": 7.08, "RPBE": 5.83}, {"member": "Pt", "r²SCAN+rVV10": 6.1, "HSE06+rVV10": 5.93, "rev-vdW-DF2": 5.98, "RPBE": 4.79}, {"member": "Au", "note": "In its deepest minimum the guest has taken the site of one Mo, which it has pushed 2.0 Å away. That minimum still counts, as that atom keeps at least half of its bonds.", "r²SCAN+rVV10": 3.28, "HSE06+rVV10": 3.54, "rev-vdW-DF2": 2.8, "RPBE": 1.74}, {"member": "Pb", "r²SCAN+rVV10": 3.08, "HSE06+rVV10": 3.47, "rev-vdW-DF2": 3.1, "RPBE": 2.23}, {"member": "Bi", "r²SCAN+rVV10": 2.71, "HSE06+rVV10": 3.26, "rev-vdW-DF2": 2.9, "RPBE": 1.94}], "agreement": {"margin": 0.1, "all methods": {"on_each_member's_sign": {"agree": 37, "disagree": 1, "too_close_to_tell": 1}, "on_each_pair's_order": {"agree": 587, "disagree": 95, "too_close_to_tell": 59}}, "HSE06+rVV10 against r²SCAN+rVV10": {"on_each_member's_sign": {"agree": 39, "disagree": 0}, "on_each_pair's_order": {"agree": 641, "disagree": 52, "too_close_to_tell": 48}, "mean_difference": 0.251, "mean_absolute_difference_as_percent_of_the_mean_size": 11.0, "mean_absolute_difference_in_changes_between_members_as_percent_of_their_mean_size": 30.3}, "rev-vdW-DF2 against r²SCAN+rVV10": {"on_each_member's_sign": {"agree": 39, "disagree": 0}, "on_each_pair's_order": {"agree": 674, "disagree": 27, "too_close_to_tell": 40}, "mean_difference": -0.102, "mean_absolute_difference_as_percent_of_the_mean_size": 8.8, "mean_absolute_difference_in_changes_between_members_as_percent_of_their_mean_size": 25.5}, "RPBE against r²SCAN+rVV10": {"on_each_member's_sign": {"agree": 37, "disagree": 1, "too_close_to_tell": 1}, "on_each_pair's_order": {"agree": 666, "disagree": 31, "too_close_to_tell": 44}, "mean_difference": -0.888, "mean_absolute_difference_as_percent_of_the_mean_size": 22.6, "mean_absolute_difference_in_changes_between_members_as_percent_of_their_mean_size": 21.6}}}]}